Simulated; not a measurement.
{"formula": "Ca2N", "space_group": "R-3m", "property": "relaxed structure and ground state", "method": {"name": "OFR2", "program": "VASP 6.6.1", "in_general": "The crystal is relaxed with density functional theory in VASP, a plane-wave PAW code, using OFR2, a meta-GGA functional that takes the density's Laplacian in place of the orbitals' kinetic energy, with spin. DFT starts from a learned potential's guess (PET-MAD or PET-OMat) where that lies near the starting structure, and from the starting structure too where the guess goes far. A few collinear magnetic orders are tried wherever a moment survives, and the relaxation keeps the starting symmetry unless such an order lowers it. All this is at 0 K, for perfectly ordered crystals, without zero-point energy, spin–orbit coupling, a Hubbard U or long-range dispersion forces. VASP gives the energies, forces and stresses, and our own optimiser moves the atoms and the cell, with the stress corrected for the finite cutoff. In our tests 14 of 17 magnets with up to four atoms gave a result, for 4 to 38 core-hours each, and most larger ones hadn't after three hours on 16 CPUs. Its stress missed its energy's slope by enough to move the volumes of elemental H, Mn and Fe by 4 to 5%, and its forces on Zr were noisy by up to 0.08 eV/Å. Two elements that it doesn't take here converged in it to energies that seem too low by over 0.1 eV per atom, and a compound could do the same.", "caveats": ["In our tests this functional took one or more elements, which it isn't run on, to energies that seem too low by over 0.1 eV per atom. A compound could do the same."]}, "structure": {"cell": {"a": 3.571, "c": 19.045}, "sites": [["Ca", "6c", 0, 0, 0.2681], ["N", "3a", 0, 0, 0]], "relaxed_in": "OFR2", "starting_structure": "a measured one from the Crystallography Open Database", "before_relaxation": {"space_group": "R-3m", "cell": {"a": 3.627, "c": 18.972}, "sites": [["Ca", "6c", 0, 0, 0.2663], ["N", "3a", 0, 0, 0]]}}, "values": {"volume_Å3_per_atom": 23.36, "density_g_per_cm3": 2.23, "formation_energy_eV_per_atom": -0.846, "band_gap_eV": 0.0, "magnetic_order": "none"}, "measured": ["Measured at 298 K: a = 3.627 Å and c = 18.972 Å (Baker et al., Acta Crystallographica E, 2001; COD 2200084). The relaxed volume is 2.7% smaller. In the measured cell, the relaxed fractional coordinates put every atom within 0.04 Å of its measured place."], "notes_on_the_results": {"notes": ["Relaxed Ca₂N: space group R-3m, 3 atoms in the primitive cell, 23.36 Å³ per atom, 2.23 g/cm³", "Neighbours: Ca has 3 N at 2.41 Å [CaN₃, with angles of 96°]. N has 6 Ca at 2.41 Å [NCa₆ octahedron, angles 84 to 96°]. The shortest Ca–Ca distance is 3.23 Å.", "The strongest bonds, judged by their lengths, form layers, and the shortest contact between those is Ca–Ca at 4.38 Å.", "Formation energy: −0.846 eV per atom, from fcc Ca (space group Fm-3m) and N₂ molecules.", "Magnetism: no moments survive from a start with parallel spins. The first, coarse run had moments, which died in the relaxation.", "Band gap (OFR2): none, so it is a metal. The density of states at the Fermi level, averaged over about 0.1 eV, is 0.30 per eV per atom."]}, "run_times": {"this_calculation": ["VASP, OFR2 single point (3 atoms, 64 k-points, spin-polarised, light settings): 2.9 min on 4 vCPUs (AMD EPYC).", "The learned potential PET-OMat, finite-difference Hessian to precondition DFT's relaxation, 2 runs (3 atoms): 11 s each on 4 vCPUs (AMD EPYC).", "VASP, OFR2 relaxation, 2 runs (3 atoms, 5 steps): 9.1 min (1,728 k-points) and 15 min (338 k-points, spin-polarised) on 16 vCPUs.", "VASP, OFR2 single point with band energies (3 atoms, 722 k-points, bands at 180 k-points): 2.6 min on 4 vCPUs (AMD EPYC).", "Together these used 6.8 vCPU-hours."]}}